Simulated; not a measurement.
{"formula": "CoSe2", "space_group": "Pa-3", "property": "relaxed structure and ground state", "method": {"name": "rev-vdW-DF2", "program": "VASP 6.6.1", "in_general": "The crystal is relaxed with density functional theory in VASP, a plane-wave PAW code, using rev-vdW-DF2, a nonlocal van der Waals functional, with spin. DFT starts from a learned potential's guess (PET-MAD or PET-OMat) where that lies near the starting structure, and from the starting structure too where the guess goes far. A few collinear magnetic orders are tried wherever a moment survives, and the relaxation keeps the starting symmetry unless such an order lowers it. All this is at 0 K, for perfectly ordered crystals, without zero-point energy, spin–orbit coupling or a Hubbard U. VASP gives the energies, forces and stresses, and our own optimiser moves the atoms and the cell, with the stress corrected for the finite cutoff.", "caveats": ["The ground state's runs didn't search the filling of the open d or f shell, so a state of lower energy, perhaps with a gap, may have been missed."]}, "caution": "Some of these results are doubtful; see the notes after them.", "structure": {"cell": {"a": 5.804}, "sites": [["Co", "4a", 0, 0, 0], ["Se", "8c", 0.3717, 0.3717, 0.3717]], "relaxed_in": "rev-vdW-DF2", "starting_structure": "a measured one from the Crystallography Open Database", "before_relaxation": {"space_group": "Pa-3", "cell": {"a": 5.859}, "sites": [["Co", "4a", 0, 0, 0], ["Se", "8c", 0.3795, 0.3795, 0.3795]]}}, "values": {"volume_Å3_per_atom": 16.29, "density_g_per_cm3": 7.37, "formation_energy_eV_per_atom": -0.327, "band_gap_eV": 0.0, "magnetic_order": "ferromagnetic", "net_spin_moment_μB_per_formula_unit": 0.1, "largest_atomic_spin_moment_μB": 0.09}, "measured": ["Measured at an unlisted temperature: a = 5.859 Å (Acta Chemica Scandinavica, 1969; COD 9012536). The relaxed volume is 2.8% smaller. In the measured cell, the relaxed fractional coordinates put every atom within 0.08 Å of its measured place."], "notes_on_the_results": {"notes": ["Relaxed CoSe₂: space group Pa-3, 12 atoms in the primitive cell, 16.29 Å³ per atom, 7.37 g/cm³", "Neighbours: Co has 6 Se at 2.40 Å [CoSe₆ octahedron, angles 84 to 96°]. Se has 3 Co at 2.40 Å and 1 Se at 2.58 Å.", "Formation energy: −0.327 eV per atom, from ferromagnetic hcp Co (space group P6_3/mmc) and trigonal Se (space group P3_121).", "Magnetism: undecided, since the lowest states are too close to rank with confidence. The results here are for one of them, which is ferromagnetic, with a net moment of 0.10 μB per formula unit (μ₀M = 0.024 T). The moments within atomic spheres, whose radii are about 0.4 of each atom's shortest bond and so grow with it, are Co 0.09 μB. DFT often gives a metal weak moments that the real one lacks, so these may not be real.", "This is the lowest state found from 16 collinear starts. On the structure relaxed from parallel spins, rougher runs with fewer k-points give the states these energies in meV per Co, by the share of Co–Co pairs that are opposed: parallel (0.2 μB on Co), 0; 1/3 at 4.10 Å (0.2 μB on Co), +8.3; no moments, +9.3. With the full k-points, and relaxed only where that promised a gain, the best other state lies 0.4 meV per Co higher.", "Band gap (rev-vdW-DF2): none, so it is a metal. The density of states at the Fermi level, averaged over about 0.1 eV, is 0.90 per eV per atom. Its spin polarisation is 5%, in favour of the minority spin."]}, "run_times": {"this_calculation": ["VASP, rev-vdW-DF2 single point, 21 runs (12 atoms): from 57 s (128 k-points, light settings) to 3.7 min (128 k-points, spin-polarised, light settings) on 16 vCPUs, summing to 41 min.", "VASP, rev-vdW-DF2 single point, 7 runs (24 atoms, spin-polarised, light settings): from 5.2 min to 10 min (both of those: 4×4×4 k-mesh) on 32 vCPUs, summing to 50 min.", "The learned potential PET-OMat, finite-difference Hessian to precondition DFT's relaxation, 4 runs (12 atoms): 7 s each on 4 vCPUs (Intel Xeon), summing to 28 s.", "VASP, rev-vdW-DF2 relaxation, 4 runs (12 atoms, 5×5×5 k-mesh, spin-polarised): from 3.6 min (3 steps) to 20 min (8 steps) on 16 vCPUs, summing to 41 min.", "VASP, rev-vdW-DF2 single point with band energies (12 atoms, 250 k-points, bands at 65 k-points, spin-polarised): 3.6 min on 16 vCPUs (AMD EPYC).", "Together these used 50 vCPU-hours."]}}